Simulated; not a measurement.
{"material": "amorphous SiO₂/largely crystalline HfO₂ with an oxide layer of Tl, at 3.6×10¹⁴ cations/cm²", "family": "thinner and thicker dipole layers between amorphous silica and largely crystalline hafnia", "design": {"dopant": "Tl", "codopant": null, "share": 50, "cations": 4}, "added_cations_1e14_per_cm2": {"Tl": 3.63}, "method": "Learned potentials made this structure. NEP89 quenched the two films, and PET-MAD relaxed them, and then, with every mass set to 25 u, melted the middle of the stack at 5000 K, held it at 3200 K for 4.5 ps, cooled it to 1400 K in 9 ps and then to 100 K, and relaxed it. r²SCAN at 500 eV (PAW, Γ point, dipole correction) then relaxed it for up to 12 steps, towards 0.12 eV/Å. Atoms tagged 0 stayed where the potentials put them, and those tagged 2 moved as one body. The undoped stacks' and crystalline oxides' values were calculated beforehand in the DFT code, with the same PAW files. A threshold shift is the vacuum step of a blank, which is the same stack with a layer of HfO₂, less this stack's. The blank's layer has as many cations as this one. What HSE06 adds to the blank is taken from a blank with eight. No cell was tested for whether bonds still join the silica to the hafnia.", "check_against_measurements": "At this dose the method failed its check. With La, Al and Y, mean shifts from the blank were 0.165 V off, where predicting no shift gives 0.166, though the three came out in the measured order. From the stack with no layer, which wasn't the check's zero, they were 0.05 V off. The measured values were interpolated or scaled from other doses, and the other elements and quantities are unchecked at this one. No measured shift was compared for Tl.", "limits": "There is no silicon channel, gate metal or fixed charge, and the layer was put at the interface by hand. The potentials have no explicit long-range electrostatics. PET-MAD's energies favour large dipoles more than r²SCAN's do, so it probably exaggerates differences between layers. The slab's free faces can set its gap. The melt's height is fixed by an assumed volume for each oxide, which the added thickness mostly repeats.", "note": "This is one small glass. Its step scatters from glass to glass by 0.6 to 1.2 V, depending on the layer, so only the mean of many is a prediction. A state's shares are as the DFT code divides it among the atoms, and another division would give other shares.", "zero_of_the_shifts": "The blank only adds HfO₂ to HfO₂, which should shift nothing, yet its vacuum step lies 0.21 ± 0.05 V from that of the stack with no layer, for an unknown cause. So the zero of these shifts is unsure by about that much, and those from the blank were mostly more negative than the measured ones.", "threshold_shift_of_all_cells_V": {"mean": -0.675, "standard_error": 0.078, "cells": 127, "mean_from_the_stack_with_no_layer": -0.463}, "r2SCAN": {"vacuum_step_hafnia_less_silica_eV": -0.835, "slab_gap_eV": 3.121, "highest_filled_state_shares": {"Si": 0.03, "O": 0.7, "Hf": 0.01, "Tl": 0.26}, "lowest_empty_state_shares": {"Si": 0.01, "O": 0.33, "Hf": 0.12, "Tl": 0.54}, "threshold_shift_V": -0.767, "largest_force_left_eV_per_angstrom": 0.076, "dopants": {"Tl": {"effective_coordination_number": 2.67, "oxygen_bond_angstrom": 2.557, "share_of_its_oxygens_on_Si": 0.27, "share_of_its_oxygens_on_Hf": 0.82}}, "Si_O_Si_bridges": 45, "oxygens_on_one_Si": 6, "O_O_bonds": 0}, "structure_from_the_learned_potentials": {"cell_angstrom": [10.5, 10.5, 28.0], "elements": "Si Si O O Si O O Si O Si Si Si O O O O Si Si O O O O Si O O O O O Si O Si O O O O O Si O Si O Si O O O O O O O O O Si O Si Si Si Si O Si O O O O O Si Si O O O O O O Si O O O O O O Hf O O O O O Hf O O Hf O Hf O O Hf O O O Hf Hf O Hf Hf O O Hf O O O O Hf Hf O Hf Hf Hf O O O O Hf O O O O O O O Hf O Hf Hf O O Hf O O O O Hf Hf Hf O Hf O O O Tl O Tl Tl Tl", "tags": "100111101110010111010010101001011010100111000111111010001110000100111010112212212112222221111121121222211212222121211112221111112122212121211122111111", "positions_angstrom": [[5.85, 3.595, 13.807], [10.06, 7.42, 6.354], [2.42, 7.739, 7.492], [3.61, 8.103, 9.844], [2.286, 0.097, 12.113], [0.746, 3.678, 9.443], [5.486, 4.578, 12.523], [6.4, 3.985, 6.9], [7.365, 3.189, 10.929], [1.273, 2.286, 15.851], [9.701, 10.066, 12.482], [7.18, 6.887, 6.047], [9.618, 8.591, 7.405], [0.071, 3.143, 16.573], [2.889, 2.609, 8.416], [0.659, 9.185, 9.521], [3.029, 2.81, 13.473], [8.051, 3.496, 9.444], [6.654, 5.325, 5.957], [0.357, 4.835, 11.841], [2.307, 5.9, 5.696], [6.117, 7.909, 5.317], [4.146, 4.868, 11.623], [0.992, 3.598, 6.89], [4.241, 4.441, 10.044], [8.722, 7.001, 5.488], [0.036, 6.572, 9.865], [6.251, 1.048, 8.464], [8.091, 9.01, 7.77], [3.006, 3.918, 12.297], [3.432, 8.661, 8.342], [2.068, 0.626, 10.601], [0.741, 0.88, 15.38], [0.709, 1.144, 8.337], [4.437, 2.914, 14.254], [4.889, 4.062, 7.469], [0.035, 4.933, 10.305], [2.571, 5.163, 8.171], [4.986, 8.916, 5.942], [1.512, 7.704, 11.55], [1.498, 0.023, 9.21], [8.961, 1.049, 12.117], [0.806, 8.001, 5.449], [0.138, 6.085, 7.114], [6.625, 2.439, 6.319], [6.778, 0.694, 10.974], [8.491, 1.91, 9.161], [6.772, 2.307, 13.227], [2.973, 1.279, 12.948], [9.014, 4.658, 9.882], [3.097, 7.857, 11.356], [2.778, 10.134, 8.335], [0.251, 8.003, 10.57], [1.266, 2.675, 8.225], [3.678, 4.028, 8.536], [6.469, 0.862, 6.839], [3.828, 6.483, 11.845], [7.51, 1.856, 11.859], [6.512, 4.323, 15.058], [7.447, 4.266, 8.099], [7.717, 10.283, 6.783], [4.834, 8.659, 7.548], [3.55, 8.438, 5.255], [7.431, 0.67, 9.478], [1.484, 5.181, 6.945], [7.299, 7.582, 7.533], [1.786, 3.09, 14.491], [7.989, 9.665, 9.247], [9.064, 9.63, 13.888], [5.354, 0.035, 5.914], [3.307, 9.284, 12.188], [2.321, 7.546, 5.877], [5.628, 9.599, 16.981], [7.814, 0.833, 19.043], [3.666, 4.346, 22.694], [6.111, 7.84, 22.742], [2.884, 9.07, 16.924], [6.431, 6.089, 20.929], [7.548, 0.841, 21.209], [2.454, 2.691, 16.953], [3.71, 6.085, 20.733], [2.555, 7.808, 19.125], [2.614, 6.092, 17.078], [8.965, 9.588, 20.733], [7.548, 4.34, 21.215], [8.919, 7.841, 22.69], [3.665, 0.841, 22.684], [2.299, 7.838, 21.211], [6.106, 0.836, 22.734], [1.308, 4.5, 17.551], [5.325, 2.536, 16.983], [7.698, 0.694, 15.635], [9.205, 9.545, 18.717], [7.792, 4.447, 19.036], [8.912, 0.843, 22.686], [8.26, 9.117, 17.026], [1.372, 7.793, 17.382], [10.213, 6.088, 22.318], [10.386, 7.942, 18.79], [2.3, 4.34, 21.216], [4.964, 9.586, 22.313], [6.43, 2.591, 20.927], [1.185, 9.589, 20.931], [6.495, 4.39, 17.162], [0.792, 10.336, 12.671], [6.11, 4.336, 22.745], [0.098, 6.062, 17.078], [8.958, 2.594, 20.733], [4.962, 6.087, 22.321], [2.296, 0.84, 21.214], [3.709, 2.596, 20.735], [9.152, 6.052, 18.613], [7.551, 7.838, 21.215], [3.876, 2.463, 18.55], [1.18, 6.088, 20.924], [9.998, 0.674, 17.819], [5.034, 4.361, 18.63], [7.821, 7.803, 19.138], [9.223, 2.552, 18.519], [8.917, 4.346, 22.691], [3.712, 9.586, 20.729], [1.179, 2.589, 20.924], [2.616, 0.814, 19.077], [5.103, 7.893, 18.916], [2.572, 4.334, 19.092], [10.335, 4.276, 18.899], [9.564, 10.327, 15.742], [7.847, 6.153, 17.062], [10.212, 9.588, 22.32], [4.014, 6.136, 18.618], [0.861, 7.836, 22.741], [0.855, 0.84, 22.743], [4.961, 2.589, 22.32], [5.084, 0.823, 18.787], [0.86, 4.336, 22.741], [7.843, 2.774, 17.193], [3.668, 7.839, 22.683], [3.9, 9.634, 18.568], [10.21, 2.589, 22.318], [6.578, 7.855, 17.524], [5.345, 6.297, 16.953], [6.583, 1.006, 17.314], [6.435, 9.587, 20.921], [8.958, 6.091, 20.733], [9.587, 8.766, 11.472], [9.734, 3.763, 13.472], [0.184, 8.668, 16.024], [9.362, 6.863, 14.84], [3.943, 7.55, 15.077], [6.266, 10.128, 14.081]]}, "structure_after_r2SCAN": {"cell_angstrom": [10.5, 10.5, 28.0], "elements": "Si Si O O Si O O Si O Si Si Si O O O O Si Si O O O O Si O O O O O Si O Si O O O O O Si O Si O Si O O O O O O O O O Si O Si Si Si Si O Si O O O O O Si Si O O O O O O Si O O O O O O Hf O O O O O Hf O O Hf O Hf O O Hf O O O Hf Hf O Hf Hf O O Hf O O O O Hf Hf O Hf Hf Hf O O O O Hf O O O O O O O Hf O Hf Hf O O Hf O O O O Hf Hf Hf O Hf O O O Tl O Tl Tl Tl", "tags": "100111101110010111010010101001011010100111000111111010001110000100111010112212212112222221111121121222211212222121211112221111112122212121211122111111", "positions_angstrom": [[5.888, 3.557, 13.816], [10.06, 7.42, 6.354], [2.42, 7.739, 7.492], [3.622, 8.079, 9.828], [2.322, 0.065, 12.104], [0.744, 3.679, 9.431], [5.512, 4.54, 12.533], [6.4, 3.985, 6.9], [7.41, 3.177, 10.942], [1.32, 2.195, 15.862], [9.738, 10.04, 12.484], [7.18, 6.887, 6.047], [9.618, 8.591, 7.405], [0.113, 3.061, 16.56], [2.889, 2.609, 8.416], [0.671, 9.182, 9.521], [3.078, 2.755, 13.48], [8.061, 3.497, 9.448], [6.654, 5.325, 5.957], [0.404, 4.853, 11.81], [2.307, 5.9, 5.696], [6.117, 7.909, 5.317], [4.169, 4.83, 11.632], [0.992, 3.598, 6.89], [4.248, 4.408, 10.046], [8.722, 7.001, 5.488], [0.048, 6.577, 9.834], [6.251, 1.048, 8.464], [8.091, 9.01, 7.77], [3.038, 3.874, 12.313], [3.432, 8.661, 8.342], [2.085, 0.618, 10.6], [0.784, 0.786, 15.396], [0.709, 1.144, 8.337], [4.48, 2.87, 14.261], [4.889, 4.062, 7.469], [0.049, 4.948, 10.282], [2.571, 5.163, 8.171], [4.986, 8.916, 5.942], [1.533, 7.672, 11.532], [1.501, 0.025, 9.213], [8.988, 1.013, 12.112], [0.806, 8.001, 5.449], [0.138, 6.085, 7.114], [6.625, 2.439, 6.319], [6.792, 0.702, 10.97], [8.494, 1.913, 9.144], [6.817, 2.28, 13.24], [3.031, 1.233, 12.94], [9.024, 4.664, 9.874], [3.12, 7.823, 11.344], [2.778, 10.134, 8.335], [0.27, 7.994, 10.566], [1.266, 2.675, 8.225], [3.678, 4.028, 8.536], [6.469, 0.862, 6.839], [3.848, 6.443, 11.823], [7.544, 1.836, 11.868], [6.554, 4.263, 15.076], [7.447, 4.266, 8.099], [7.717, 10.283, 6.783], [4.834, 8.659, 7.548], [3.55, 8.438, 5.255], [7.434, 0.676, 9.475], [1.484, 5.181, 6.945], [7.299, 7.582, 7.533], [1.832, 3.008, 14.5], [7.984, 9.666, 9.243], [9.116, 9.592, 13.891], [5.354, 0.035, 5.914], [3.335, 9.251, 12.165], [2.321, 7.546, 5.877], [5.647, 9.494, 17.019], [7.855, 0.728, 19.071], [3.722, 4.235, 22.728], [6.167, 7.729, 22.775], [2.902, 8.976, 16.968], [6.487, 5.978, 20.963], [7.604, 0.73, 21.243], [2.49, 2.58, 16.975], [3.766, 5.974, 20.767], [2.598, 7.692, 19.149], [2.636, 5.988, 17.101], [9.021, 9.477, 20.766], [7.604, 4.229, 21.249], [8.975, 7.73, 22.724], [3.721, 0.73, 22.718], [2.355, 7.727, 21.245], [6.162, 0.725, 22.768], [1.337, 4.389, 17.586], [5.352, 2.435, 17.007], [7.724, 0.578, 15.675], [9.225, 9.442, 18.743], [7.839, 4.332, 19.061], [8.968, 0.732, 22.72], [8.294, 9.002, 17.04], [1.393, 7.688, 17.424], [10.269, 5.977, 22.352], [10.423, 7.856, 18.826], [2.355, 4.229, 21.249], [5.02, 9.475, 22.347], [6.486, 2.48, 20.961], [1.241, 9.478, 20.965], [6.523, 4.285, 17.191], [0.828, 10.305, 12.665], [6.166, 4.224, 22.779], [0.119, 5.957, 17.131], [9.014, 2.483, 20.767], [5.018, 5.976, 22.355], [2.352, 0.729, 21.248], [3.765, 2.485, 20.768], [9.182, 5.943, 18.654], [7.607, 7.727, 21.249], [3.917, 2.361, 18.581], [1.236, 5.977, 20.958], [10.03, 0.568, 17.84], [5.081, 4.263, 18.658], [7.861, 7.702, 19.169], [9.243, 2.445, 18.555], [8.973, 4.235, 22.725], [3.768, 9.475, 20.762], [1.235, 2.478, 20.958], [2.67, 0.708, 19.098], [5.148, 7.789, 18.965], [2.62, 4.225, 19.113], [10.373, 4.152, 18.93], [9.607, 10.23, 15.769], [7.877, 6.048, 17.106], [10.268, 9.477, 22.354], [4.043, 6.036, 18.642], [0.917, 7.725, 22.775], [0.911, 0.729, 22.776], [5.017, 2.478, 22.354], [5.134, 0.727, 18.825], [0.916, 4.225, 22.775], [7.874, 2.666, 17.22], [3.724, 7.728, 22.717], [3.947, 9.535, 18.6], [10.266, 2.478, 22.352], [6.6, 7.757, 17.564], [5.366, 6.204, 16.989], [6.614, 0.908, 17.346], [6.491, 9.476, 20.955], [9.014, 5.98, 20.766], [9.608, 8.75, 11.466], [9.829, 3.724, 13.439], [0.204, 8.556, 16.055], [9.318, 6.747, 14.948], [3.934, 7.569, 15.145], [6.376, 9.985, 14.083]]}, "run_times": ["melt and quench of 2 cells with the learned potential PET-MAD, 64 runs (150 atoms): 1,851 to 4,333 s each on 4 vCPUs (AMD EPYC, Intel Xeon).", "r²SCAN relaxation, 127 runs (150 atoms): 107 to 1,980 s each on 16 vCPUs (AMD EPYC, Intel Xeon).", "HSE06 single point, 4 runs (150 atoms): 478 to 861 s each on 16 vCPUs (AMD EPYC, Intel Xeon)."]}